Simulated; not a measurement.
{"formula": "Sn", "space_group": "Fd-3m", "property": "relaxed structure and ground state", "method": {"name": "r²SCANh", "program": "dft", "in_general": "The crystal is relaxed with density functional theory in a plane-wave PAW code, using r²SCANh, a hybrid of r²SCAN with a tenth of exact exchange, with spin. DFT starts from a learned potential's guess (PET-MAD or PET-OMat) where that lies near the starting structure, and from the starting structure too where the guess goes far. A few collinear magnetic orders are tried wherever a moment survives, and the relaxation keeps the starting symmetry unless such an order lowers it. All this is at 0 K, for perfectly ordered crystals, without zero-point energy, spin–orbit coupling, a Hubbard U or long-range dispersion forces. Here r²SCAN relaxes each crystal first and searches its magnetic orders. r²SCANh then relaxes it again on a coarser k-mesh, and its energy is corrected to the usual mesh by the change that r²SCAN shows between the two. That leaves an error of about 2 meV per atom in an insulator, and up to 20 in a metal. Where both functionals give a crystal no moments and a gap of over 0.15 eV, and r²SCAN shows that the coarser mesh displaces its structure, that is corrected in the same way."}, "notes": ["Formation energy: 0.000 eV per atom, from grey Sn (space group Fd-3m).", "r²SCANh began from r²SCAN's result, and ran on a coarser k-mesh. Its energy is corrected to the usual mesh by the change that r²SCAN shows between the two, which in a metal leaves it uncertain by 5 to 20 meV per atom."], "caution": "Some of these results are doubtful; see the notes after them.", "structure": {"origin_choice": 2, "cell": {"a": 6.542}, "sites": [["Sn", "8a", 0.125, 0.125, 0.125]], "relaxed_in": "r²SCANh", "starting_structure": "a measured one from the Crystallography Open Database", "before_relaxation": {"space_group": "Fd-3m", "origin_choice": 2, "cell": {"a": 6.491}, "sites": [["Sn", "8a", 0.125, 0.125, 0.125]]}}, "values": {"volume_Å3_per_atom": 34.99, "density_g_per_cm3": 5.63, "formation_energy_eV_per_atom": 0.0, "magnetic_order": "none"}, "measured": ["Measured at an unlisted temperature: a = 6.491 Å (Wyckoff, Crystal Structures, volume 1, 1963; COD 9008568). The relaxed volume is 2.4% larger."], "notes_on_the_results": {"notes": ["Relaxed Sn: space group Fd-3m, 2 atoms in the primitive cell, 34.99 Å³ per atom, 5.63 g/cm³", "Neighbours: Sn has 4 Sn at 2.83 Å [tetrahedron].", "Magnetism: no moments.", "r²SCAN had relaxed the crystal to 35.39 Å³ per atom.", "Band gap (r²SCANh): not settled. The run ends with no gap, but an unscreened hybrid keeps a slight overlap of bands that its start had, so a gap of a few tenths of an eV isn't ruled out."]}, "run_times": {"this_calculation": ["r²SCAN single point, 3 runs (2 atoms): from 2 s (9×9×9 k-mesh) to 4 s (15×15×15 k-mesh) on 4 vCPUs (Intel Xeon), summing to 9 s.", "r²SCAN relaxation, 2 runs (2 atoms): 5 s (14×14×14 k-mesh, 2 steps) and 8 s (11×11×11 k-mesh, 4 steps) on 4 vCPUs (Intel Xeon).", "r²SCANh relaxation (2 atoms, 9×9×9 k-mesh, 4 steps): 2.2 min on 16 vCPUs (Intel Xeon).", "Together these used 36 vCPU-minutes."]}}